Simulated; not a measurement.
{"formula": "LiPtInO4", "space_group": "Imma", "property": "band gap", "method": {"name": "HSE06, without phonons or spin–orbit coupling, but for the values that name the coupling", "program": "dft", "known_error": "We have no test on such crystals, and in our tests on nine compounds of Pd, Pt or Ir without moments, none an oxide, fluoride or chloride, HSE06 missed the measured gap by 0.3 eV on average, either way."}, "notes": ["If this gap lies between the filled and the empty d levels of Pt, excitations within that shell can absorb light far below it.", "The change that spin–orbit coupling makes to the gap is from HSE06 made self-consistent with it.", "Coordinates of k are in the reciprocal axes of the conventional cell."], "values": {"band_gap_eV": 3.32, "gap_type": "indirect", "valence_top_at": "Γ", "conduction_bottom_at": "zone-boundary point k = (0, 0, 1)", "least_direct_gap_eV": 3.39, "least_direct_gap_at": "zone-boundary point k = (0, 0, 1)", "band_gap_with_spin_orbit_eV": 3.39, "gap_type_with_spin_orbit": "direct, or nearly so", "least_direct_gap_with_spin_orbit_eV": 3.39}, "structure": {"cell": {"a": 6.157, "b": 6.366, "c": 8.849}, "sites": [["Li", "4e", 0, 0.25, 0.5984], ["Pt", "4c", 0.25, 0.25, 0.25], ["In", "4a", 0, 0, 0], ["O", "8h", 0, 0.04, 0.2475], ["O", "8i", 0.2357, 0.25, 0.0203]], "relaxed_in": "r²SCAN", "starting_structure": "a calculated one from the Alexandria database"}, "ground_state": {"method": "r²SCAN", "program": "dft", "energy_above_hull_meV_per_atom": 47, "band_gap_eV": 2.06, "band_gap_with_spin_orbit_eV": 2.05, "magnetic_order": "none"}, "run_times": {"this_property": ["HSE06 single point with band energies, 2 runs (14 atoms, bands at 1 k-point): 5 s (3×3×3 k-mesh) and 16 s (4×4×4 k-mesh) on 16 vCPUs (AMD EPYC).", "HSE06+SOC single point with band energies (14 atoms, 3×3×3 k-mesh, bands at 1 k-point): 28 s on 16 vCPUs (AMD EPYC).", "Together these used 13 vCPU-minutes."]}}